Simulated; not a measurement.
{"formula": "CdIn2Te4", "space_group": "I-4", "property": "Seebeck coefficient against doping and temperature", "of": {"carriers": "electrons"}, "method": {"name": "Boltzmann equation at a constant relaxation time, on HSE06's bands with spin–orbit coupling, as our own script fitted them to its levels and r²SCAN's", "program": "The DFT code and BoltzTraP2 26.3.1", "known_error": "In our only tests with gaps over 1 eV in r²SCAN, on three oxides and TiCoSb, whose gaps reach 2.2 eV, it fell short of all 14 measured coefficients, typically by a third."}, "notes": ["BoltzTraP2 interpolated the bands from 171 k-points that symmetry leaves distinct, and misses further points near the edges by about 1 meV.", "Each mass is that of one parabolic band with as many electrons and the same conductivity or Seebeck coefficient.", "The values without an axis are for grains of all orientations side by side.", "While one sign of carrier conducts, the coefficient depends on how the relaxation time changes with energy, and not on its length. The second set of values has scattering in proportion to the density of states, which in doped crystals missed measurements by more, nearly always falling short, and sometimes had the wrong sign.", "Doping only moves the Fermi level in the static crystal's bands, which is crude at 10²¹ per cm³. Phonon drag and polarons are left out, and whether the crystal can be so doped or so heated isn't calculated.", "The remaining notes are on the crystal's structure and ground state.", "The gap in r²SCAN+rVV10 is typically 20 to 30% too narrow, by our tests.", "With spin–orbit coupling a gap in r²SCAN+rVV10 is usually too narrow, so it needn't be nearer the real one than the gap without."], "caution": "Some of these results are doubtful; see the notes after them.", "values": {"net_doping_per_cm3": [1e+18, 1e+19, 1e+20, 1e+21], "seebeck_coefficient_microvolt_per_K": {"300 K": [-241, -89, -53, null], "600 K": [-342, -169, -107, null], "900 K": [-441, -261, -163, null]}, "seebeck_coefficient_with_scattering_by_density_of_states_microvolt_per_K": {"300 K": [-189, -49, 29, null], "600 K": [-273, -97, 30, null], "900 K": [-336, -148, -1, null]}, "seebeck_coefficient_by_axis_microvolt_per_K": {"a": {"300 K": [-242, -89, -55, null], "600 K": [-344, -171, -112, null], "900 K": [-446, -267, -171, null]}, "c": {"300 K": [-239, -87, -48, null], "600 K": [-338, -164, -88, null], "900 K": [-426, -244, -132, null]}}, "conductivity_over_relaxation_time_1e18_per_ohm_m_s": {"300 K": [0.19, 1.7, 11, null], "600 K": [0.17, 1.5, 9.7, null], "900 K": [0.13, 1.2, 8.4, null]}, "conductivity_over_relaxation_time_by_axis_1e18_per_ohm_m_s": {"a": {"300 K": [0.21, 1.9, 12, null], "600 K": [0.19, 1.7, 11, null], "900 K": [0.15, 1.4, 9.8, null]}, "c": {"300 K": [0.15, 1.3, 7.6, null], "600 K": [0.13, 1.1, 6.7, null], "900 K": [0.096, 0.87, 5.4, null]}}, "undoped_seebeck_coefficient_microvolt_per_K": {"900 K": -429}, "undoped_seebeck_coefficient_with_scattering_by_density_of_states_microvolt_per_K": {"900 K": -757}, "undoped_seebeck_coefficient_by_axis_microvolt_per_K": {"a": {"900 K": -475}, "c": {"900 K": -301}}, "undoped_conductivity_over_relaxation_time_1e18_per_ohm_m_s": {"900 K": 0.00062}, "undoped_conductivity_over_relaxation_time_by_axis_1e18_per_ohm_m_s": {"a": {"900 K": 0.00069}, "c": {"900 K": 0.00049}}, "undoped_carriers_of_each_sign_per_cm3": {"900 K": 3500000000000000.0}, "fermi_level_above_the_conduction_band_bottom_eV": {"300 K": [0.0, 0.11, 0.35, null], "600 K": [-0.07, 0.08, 0.31, null], "900 K": [-0.18, 0.02, 0.25, null]}, "conductivity_mass_in_electron_masses": {"300 K": [0.15, 0.16, 0.27, null], "600 K": [0.17, 0.18, 0.29, null], "900 K": [0.21, 0.23, 0.34, null]}, "seebeck_mass_in_electron_masses": {"300 K": [0.14, 0.14, 0.39, null], "600 K": [0.15, 0.17, 0.42, null], "900 K": [0.22, 0.25, 0.49, null]}, "highest_power_factor_over_relaxation_time_1e10_W_per_m_K2_s": {"300 K": 7.2, "600 K": 25, "900 K": 47}, "doping_at_that_power_factor_per_cm3": {"300 K": 5e+20, "600 K": 6e+20, "900 K": 8e+20}, "seebeck_coefficient_at_that_power_factor_microvolt_per_K": {"300 K": -49, "600 K": -87, "900 K": -112}, "with_a_coefficient_of_at_least_100_microvolt_per_K": {"highest_power_factor_over_relaxation_time_1e10_W_per_m_K2_s": {"300 K": 1.4, "600 K": 17}, "doping_at_that_power_factor_per_cm3": {"300 K": 4e+18, "600 K": 2e+20}, "seebeck_coefficient_at_that_power_factor_microvolt_per_K": {"300 K": -133, "600 K": -100}}, "gap_of_these_bands_eV": 1.39}, "structure": {"cell": {"a": 6.292, "c": 12.475}, "sites": [["Cd", "2a", 0, 0, 0], ["In", "2b", 0, 0, 0.5], ["In", "2c", 0, 0.5, 0.25], ["Te", "8g", 0.2236, 0.2721, 0.6376]], "relaxed_in": "r²SCAN+rVV10", "starting_structure": "a measured one from the Crystallography Open Database"}, "ground_state": {"method": "r²SCAN+rVV10", "program": "dft", "energy_above_hull_meV_per_atom": 0, "magnetic_order": "none"}, "notes_on_the_results": {"notes": ["The bands are r²SCAN's, corrected by a fit to HSE06's own levels at 37 k-points. Near the edges the fit misses a point that is left out of it by about 2 meV, on average.", "The bands have a gap of 1.39 eV, against a gap of 1.10 eV in r²SCAN with spin–orbit coupling.", "Within 0.3 eV of their bottom, the conduction bands have minima at Γ (one valley) and at the zone-boundary point k = (0.5, 0.5, 0) (2 valleys, 0.30 eV higher). Here k is in the reciprocal axes of the conventional cell. Valleys with a barrier of under 15 meV between them count as one.", "The undoped values hang on the gap, and the coefficient above all on the assumption that electrons and holes have the same relaxation time. At 900 K they hold only for a perfect crystal, since a real one's defects can outnumber so few carriers. At 300 and 600 K the gap is too wide for the sums to give them.", "A null Seebeck coefficient at one doping is where the Fermi level would lie over 0.5 eV beyond the gap, which wasn't calculated.", "The highest power factor is sought among the dopings of 10¹⁷ to 10²¹ per cm³ that give the coefficient the carriers' own sign, and leave the Fermi level within 0.5 eV of the gap. At 300, 600 and 900 K it is still rising at one of those limits. At 300 and 600 K its coefficient is under 100 μV/K in size, so the carriers' own conduction of heat would leave a poor thermoelectric."]}, "run_times": {"this_property": ["r²SCAN single point, 2 runs (7 atoms): 8 s (36 k-points) and 15 s (144 k-points) on 4 vCPUs (Intel Xeon).", "r²SCAN single point with band energies, 2 runs (7 atoms, 36 k-points): 8 s (bands at 3 k-points) and 20 s (bands at 49 k-points) on 4 vCPUs (Intel Xeon).", "r²SCAN+SOC single point with band energies, 4 runs (7 atoms, 36 k-points): from 11 s (bands at 26 k-points) to 61 s (bands at 81 k-points) on 16 vCPUs, summing to 1.9 min.", "r²SCAN+SOC single point with band energies (7 atoms, 36 k-points, bands at 5 k-points): 36 s on 4 vCPUs (Intel Xeon).", "Gaussian-process model of a hybrid's correction to the bands, 3 runs: 1 to 3 s each on 4 vCPUs (AMD EPYC), summing to 6 s.", "HSE06+SOC single point with band energies, 2 runs (7 atoms, 16 k-points, light settings): 80 s (bands at 14 k-points) and 92 s (bands at 18 k-points) on 16 vCPUs (AMD EPYC).", "BoltzTraP2, band interpolation and Boltzmann transport (7 atoms, 12 bands, 171 irreducible k-points): 15 s on 4 vCPUs (AMD EPYC).", "BoltzTraP2, band interpolation and search for valleys (7 atoms, 12 bands, 171 irreducible k-points): 10 s on 4 vCPUs (AMD EPYC).", "Together these used 84 vCPU-minutes."]}}